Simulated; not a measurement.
{"series": "Ions by the loss of PH3 from MCl4(PH3), in the gas", "what_changes": "the central atom, M", "about": "These values are gathered from the members' own records, and the series may have further members that aren't given here. A pair of members is compared in the methods that have both. The methods disagree on it if two put it in opposite orders, each by more than any stated margin, and it's otherwise too close to tell if one is within that margin. Signs are counted likewise. A percentage is null where the mean size is within the margin. Agreement between methods doesn't show that they're right.", "quantities": [{"quantity": "the threshold at 0 K of dissociative ionisation, in eV", "methods_and_checks": ["A threshold is the least energy that an electron has to bring for the parts at rest, with no barrier or resonance calculated, and a negative one means that the step gives out energy. Single points in PySCF, in a triple-zeta basis with diffuse functions (quadruple zeta for CCSD(T)), on ωB97X-D3(BJ) structures, with a shared spin–orbit shift and, unless the value is vertical, zero-point energy. A member may never have been made. Each ion has the lowest form that any start reached. Other isomers weren't searched for, and may lie lower. The check that follows covers only the members that are marked as within it. On 16 measured thresholds of dissociative ionisation (of halomethanes, three hydrides and three carbonyls), ωB97M-V is off by a mean of 0.25 eV (2.1%), which passes the limit of 3% that was set beforehand, as do its trends."], "members": [{"member": "e⁻ + TiCl4(PH3) → TiCl4⁺ + PH3 + 2 e⁻", "ωB97M-V": 11.44, "PBE0-D3(BJ)": 11.39, "r²SCAN-D4": 11.27, "B2GP-PLYP-D3(BJ)": 11.53, "CCSD(T)": 11.54}, {"member": "e⁻ + ZrCl4(PH3) → ZrCl4⁺ + PH3 + 2 e⁻", "ωB97M-V": 11.67, "PBE0-D3(BJ)": 11.56, "r²SCAN-D4": 11.46, "B2GP-PLYP-D3(BJ)": 11.81, "CCSD(T)": 11.8}, {"member": "e⁻ + HfCl4(PH3) → HfCl4⁺ + PH3 + 2 e⁻", "ωB97M-V": 11.79, "PBE0-D3(BJ)": 11.68, "r²SCAN-D4": 11.59, "B2GP-PLYP-D3(BJ)": 11.93, "CCSD(T)": 11.9}, {"member": "e⁻ + SnCl4(PH3) → SnCl4⁺ + PH3 + 2 e⁻", "ωB97M-V": 11.32, "PBE0-D3(BJ)": 11.23, "r²SCAN-D4": 11.14, "B2GP-PLYP-D3(BJ)": 11.4, "CCSD(T)": 11.4}], "agreement": {"margin": 0.05, "all methods": {"on_each_member's_sign": {"agree": 4, "disagree": 0}, "on_each_pair's_order": {"agree": 6, "disagree": 0}}, "PBE0-D3(BJ) against ωB97M-V": {"on_each_member's_sign": {"agree": 4, "disagree": 0}, "on_each_pair's_order": {"agree": 6, "disagree": 0}, "mean_difference": -0.09, "mean_absolute_difference_as_percent_of_the_mean_size": 0.8, "mean_absolute_difference_in_changes_between_members_as_percent_of_their_mean_size": 12.2}, "r²SCAN-D4 against ωB97M-V": {"on_each_member's_sign": {"agree": 4, "disagree": 0}, "on_each_pair's_order": {"agree": 6, "disagree": 0}, "mean_difference": -0.19, "mean_absolute_difference_as_percent_of_the_mean_size": 1.6, "mean_absolute_difference_in_changes_between_members_as_percent_of_their_mean_size": 8.5}, "B2GP-PLYP-D3(BJ) against ωB97M-V": {"on_each_member's_sign": {"agree": 4, "disagree": 0}, "on_each_pair's_order": {"agree": 6, "disagree": 0}, "mean_difference": 0.113, "mean_absolute_difference_as_percent_of_the_mean_size": 1.0, "mean_absolute_difference_in_changes_between_members_as_percent_of_their_mean_size": 14.0}, "CCSD(T) against ωB97M-V": {"on_each_member's_sign": {"agree": 4, "disagree": 0}, "on_each_pair's_order": {"agree": 6, "disagree": 0}, "mean_difference": 0.105, "mean_absolute_difference_as_percent_of_the_mean_size": 0.9, "mean_absolute_difference_in_changes_between_members_as_percent_of_their_mean_size": 9.8}}}, {"quantity": "the threshold at 0 K of dissociative attachment, with the electron on what remains, in eV", "methods_and_checks": ["A threshold is the least energy that an electron has to bring for the parts at rest, with no barrier or resonance calculated, and a negative one means that the step gives out energy. Single points in PySCF, in a triple-zeta basis with diffuse functions (quadruple zeta for CCSD(T)), on ωB97X-D3(BJ) structures, with a shared spin–orbit shift and, unless the value is vertical, zero-point energy. A member may never have been made. Each ion has the lowest form that any start reached. Other isomers weren't searched for, and may lie lower. Thresholds of attachment aren't checked against measurements."], "members": [{"member": "e⁻ + TiCl4(PH3) → TiCl4⁻ + PH3", "note": "ωB97M-V is 0.41 eV from CCSD(T) for this value, so the main value is unsure. CCSD(T) is unsure, since its triples move it by 0.74 eV for this value.", "ωB97M-V": -2.99, "PBE0-D3(BJ)": -2.59, "r²SCAN-D4": -2.29, "B2GP-PLYP-D3(BJ)": -2.39, "CCSD(T)": -2.58}, {"member": "e⁻ + ZrCl4(PH3) → ZrCl4⁻ + PH3", "ωB97M-V": -1.32, "PBE0-D3(BJ)": -1.13, "r²SCAN-D4": -1.13, "B2GP-PLYP-D3(BJ)": -1.01, "CCSD(T)": -1.17}, {"member": "e⁻ + HfCl4(PH3) → HfCl4⁻ + PH3", "ωB97M-V": -0.8, "PBE0-D3(BJ)": -0.67, "r²SCAN-D4": -0.73, "B2GP-PLYP-D3(BJ)": -0.55, "CCSD(T)": -0.74}, {"member": "e⁻ + SnCl4(PH3) → SnCl4⁻ + PH3", "ωB97M-V": -2.38, "PBE0-D3(BJ)": -2.34, "r²SCAN-D4": -2.45, "B2GP-PLYP-D3(BJ)": -2.3, "CCSD(T)": -2.3}], "agreement": {"margin": 0.05, "all methods": {"on_each_member's_sign": {"agree": 4, "disagree": 0}, "on_each_pair's_order": {"agree": 5, "disagree": 1}}, "PBE0-D3(BJ) against ωB97M-V": {"on_each_member's_sign": {"agree": 4, "disagree": 0}, "on_each_pair's_order": {"agree": 6, "disagree": 0}, "mean_difference": 0.19, "mean_absolute_difference_as_percent_of_the_mean_size": 10.1, "mean_absolute_difference_in_changes_between_members_as_percent_of_their_mean_size": 14.9}, "r²SCAN-D4 against ωB97M-V": {"on_each_member's_sign": {"agree": 4, "disagree": 0}, "on_each_pair's_order": {"agree": 5, "disagree": 1}, "mean_difference": 0.223, "mean_absolute_difference_as_percent_of_the_mean_size": 13.8, "mean_absolute_difference_in_changes_between_members_as_percent_of_their_mean_size": 31.8}, "B2GP-PLYP-D3(BJ) against ωB97M-V": {"on_each_member's_sign": {"agree": 4, "disagree": 0}, "on_each_pair's_order": {"agree": 6, "disagree": 0}, "mean_difference": 0.31, "mean_absolute_difference_as_percent_of_the_mean_size": 16.6, "mean_absolute_difference_in_changes_between_members_as_percent_of_their_mean_size": 21.2}, "CCSD(T) against ωB97M-V": {"on_each_member's_sign": {"agree": 4, "disagree": 0}, "on_each_pair's_order": {"agree": 6, "disagree": 0}, "mean_difference": 0.175, "mean_absolute_difference_as_percent_of_the_mean_size": 9.3, "mean_absolute_difference_in_changes_between_members_as_percent_of_their_mean_size": 14.7}}}]}